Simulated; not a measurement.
{"formula": "BeZnGe2As4", "space_group": "I-4", "property": "point defect", "of": {"defect": "Al on Ge's site", "site": ["Ge", "2b", 0, 0, 0.5]}, "method": {"name": "HSE06 supercell at one k-point, with the atoms held where r²SCAN left them after a search in PBEsol, and corrected for its size", "program": "VASP 6.6.1, with our DFT code for the band gap and the permittivities, and pydefect 0.10.1 for the correction"}, "notes": ["Charges from +1 to −1 were calculated, in a supercell of 48 atoms whose images lie 10.3 Å apart. There, at one mean-value k-point, away from Γ, VASP relaxed nine defect structures with PBEsol, and then, with r²SCAN, the best at each charge that the defect held. A relaxation stops, often at its first step in the second functional, once it is predicted to gain under 4 meV more in the first or 8 meV in the second, and that gain is counted. One that runs out of steps may have up to 50 meV left. The size correction (after Kumagai and Oba) uses a static permittivity of 13.4 to 13.7 by axis. Of two sites it is on the one that is lowest at a charge of −1, by 0.13 eV in PBEsol. Its other charges were started only there, and on another site its levels may differ.", "Only the nearest neighbours are listed, so longer bonds may be left out.", "A shallow level's depth isn't the hybrid's own, since the model takes its mass and permittivity from the study in r²SCAN."], "caution": "Some of these results are doubtful; see the notes after them.", "structure": {"cell": {"a": 5.53, "c": 11.049}, "sites": [["Be", "2a", 0, 0, 0], ["Zn", "2c", 0, 0.5, 0.25], ["Ge", "2b", 0, 0, 0.5], ["Ge", "2d", 0, 0.5, 0.75], ["As", "8g", 0.2363, 0.2369, 0.12]], "relaxed_in": "r²SCAN", "starting_structure": "a calculated one from the Open Quantum Materials Database"}, "values": {"host_band_gap_eV": 1.3, "stable_charges": [0, -1], "transition_levels": [{"charges": "0/-1", "above_valence_band_eV": 0.03, "below_conduction_band_eV": 1.28, "kind": "shallow acceptor"}]}, "ground_state": {"method": "r²SCAN", "program": "our DFT code", "energy_above_hull_meV_per_atom": 9, "magnetic_order": "none"}, "notes_on_the_results": {"notes": ["VASP then ran HSE06 on two of the defect's structures and on the perfect cell, with the atoms held. Those are the states that were stable in r²SCAN or might become so, and the hybrid hasn't tested any other charge. The valence-band top is the perfect cell's highest level, moved by r²SCAN's step from its k-point to the true top, and the gap of 1.3 eV is HSE06's by our DFT code.", "As the Fermi level rises through the gap, the defect's charge goes from 0 to −1. (0/−1) is shallow: no deeper state of its hole was found, and a hydrogen-like model with a calculated band mass of 0.35 free-electron masses binds it by roughly 0.026 eV. No positive state was found to be stable in the gap.", "Counting from the valence-band top, the study from r²SCAN's energies, in the same gap, has (0/−1) shallow, about 0.026 eV from the valence-band top by a hydrogen-like model.", "At a charge of −1, it has 4 As at 2.44 Å, where Ge had 4 As at 2.45 Å.", "In HSE06 some of the charge is in a band at a charge of 0, so that state is left out.", "These further numbers aren't settled. A state at a charge of 0 isn't counted, since some of the charge is in a band. If it is counted, then by HSE06's own states, at 0 and −1, (0/−1) lies 0.14 eV above the valence-band top. The energy of so spread a hole depends on the cell. At its one k-point, the perfect crystal's highest filled level lies 0.20 eV below the valence-band top, and the hole gains up to 0.13 eV by exchange with itself.", "The remaining notes are on the crystal's structure and ground state.", "At its size, the gap in r²SCAN is typically 20 to 40% too narrow, by our tests, and can be under half the real one."], "on_the_method": {"known_error": "Only two deep acceptors' levels were checked, which were 0.06 and 0.13 eV deeper than measured."}}, "run_times": {"this_property": ["Our DFT code, r²SCAN single point (8 atoms, 4×4×4 k-mesh): 8 s on 4 vCPUs (AMD EPYC).", "Our DFT code, HSE06 single point with band energies (8 atoms, 5×5×5 k-mesh, bands at 3 k-points): 98 s on 16 vCPUs (AMD EPYC).", "Our DFT code, r²SCAN single point with band energies (8 atoms, 128 k-points, bands at 4 k-points): 11 s on 4 vCPUs (AMD EPYC).", "Our DFT code, r²SCAN DFPT Γ-point phonons, permittivity and Born charges with their ground state (8 atoms, 128 k-points, 432-point k-mesh for the density and further k-points of its own for the field's response): 2.1 min on 16 vCPUs (AMD EPYC).", "pydefect, finite-size charge corrections, 9 runs: 2 to 4 s each on 4 vCPUs (AMD EPYC), summing to 25 s.", "Its runs, timed or not, include those on the perfect crystal, and the semilocal search for the defect's structures."]}}